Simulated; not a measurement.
{"material": "amorphous Si₆₅Ge₃₅ oxide", "nominal_atomic_percent": {"Ge": 11.67, "O": 66.67, "Si": 21.67}, "how_its_cells_were_made": "The learned potential PET-MAD-S 1.6 cooled 6 melts of about 102 atoms (starting temperature 4200 to 4500 K) at 92 to 99 K/ps, with its pressure corrected to DFT's, to 45% of their starting temperature, and then to 300 K in a few ps. VASP, in r²SCAN+rVV10 without spin, then relaxed each glass's atoms and volume at 0 K. Springs kept the hot anions from pairing. So fast a quench leaves more disorder than a real glass has, and the composition may really crystallise or unmix.", "cells": 6, "density": {"method": "The volume that VASP's r²SCAN+rVV10 gave after the learned potential's quench.", "known_error": "It was 4% from the measured density (root mean square) in 45 oxide glasses and dense films.", "g_per_cm3": 2.76}, "thermal_conductivity": {"method": "Calculated by the harmonic theory of Allen and Feldman, in r²SCAN+rVV10 without spin, by our plane-wave PAW DFT code. That relaxed each cell's atoms again at its volume, to 0.003 eV/Å, and found its force constants by perturbation theory, at 500 eV and Γ. They were interpolated to 4×4×4 wavevectors, with the long-ranged forces of the Born charges. A mode's diffusivity sums its couplings to the others by the heat flux, and we gave that sum's delta function a Gaussian's standard deviation of 1.4 meV, which is four spacings of the lower half of the modes. The modes have Bose–Einstein statistics, and the structure is frozen at every temperature. Anharmonicity, the long free paths of sound waves, any electrons' heat and a film's interfaces are left out.", "known_error": "It usually reads low, and it failed its check on films. For about 55 bulk oxide glasses at room temperature, it gave a median 0.8 of the measured value, and 0.65 to 1.1 for eight in ten. About a quarter of those were measured as diffusivities, which we multiplied by our own heat capacities. For 19 oxide and nitride films the median was 0.8 too, but that range was 0.5 to 1.6, and it predicted the changes between one laboratory's films no better than assuming none. In–Zn and In–Ga–Zn oxides read 0.45 to 0.75, and no oxide of Hf or Zr could be checked. Other temperatures are nearly unchecked, and the cold values can be much lower still, as Si₃N₄'s was at 100 K.", "numerical_tests": "In tests on three to fourteen oxide cells each, other k-points, a higher cutoff or HSE06 moved the value at 300 K by under 2%. Twice the atoms moved Al₂O₃'s by 2%, and SiO₂'s by −1 ± 8%. VASP's force constants, with our own sum, agreed within 3% in two cells.", "at_300_k_w_per_m_k": 0.735, "its_standard_error_over_the_cells": 0.01, "by_cell_at_300_k_w_per_m_k": {"1": 0.684, "2": 0.735, "3": 0.726, "4": 0.792, "5": 0.745, "6": 0.729}, "thermal_diffusivity_at_300_k_mm2_per_s": 0.43, "by_temperature_w_per_m_k": {"100 K": 0.421, "150 K": 0.552, "200 K": 0.635, "250 K": 0.692, "300 K": 0.735, "400 K": 0.794, "500 K": 0.831, "600 K": 0.856}}, "minimum_thermal_conductivity": {"method": "Cahill and Pohl's formula, for comparison, with the speeds of sound from Voigt's averages of VASP's r²SCAN+rVV10 elastic constants. For those a learned potential proposed how the ions follow a strain.", "known_error": "For about 75 oxides and nitrides, the value at 300 K was a median 1.0 times the measured one, and 0.7 to 1.6 for eight in ten. Such cells' Young's moduli average about a fifth under the measured ones, so the speeds are probably a tenth low.", "longitudinal_and_transverse_speeds_km_per_s": [5.05, 3.05], "at_300_k_w_per_m_k": 0.91, "at_high_temperature_w_per_m_k": 1.0}, "thermodynamics": {"method": "Our harmonic sums over the same r²SCAN+rVV10 modes of our DFT code, at constant volume.", "known_error": "They weren't checked against measurements. They leave out anharmonicity, expansion, the glass transition and the configurational entropy.", "heat_capacity_j_per_g_k": {"100 K": 0.24, "150 K": 0.363, "200 K": 0.465, "250 K": 0.549, "300 K": 0.619, "400 K": 0.725, "500 K": 0.796, "600 K": 0.843}, "vibrational_entropy_at_300_k_j_per_k_and_mole_of_atoms": 15.8, "zero_point_energy_mev_per_atom": 96.1}, "vibrations": {"method": "Our sums over the same harmonic r²SCAN+rVV10 modes and Allen–Feldman diffusivities of our DFT code, with the cells pooled. A participation ratio is 1 where all atoms share a mode's energy equally.", "known_error": "They weren't checked against measurements. In four cells of various glasses, VASP's wavenumbers agreed within about 5 cm⁻¹ (root mean square). So small a cell describes the lowest band poorly, and overstates a localised mode's participation ratio.", "columns": ["per cent of the modes", "their mean diffusivity in mm²/s", "per cent of the conductivity at 300 K", "their mean participation ratio at Γ", "per cent of the infrared intensity at Γ, by the Born charges of every cell"], "by_wavenumber_per_cm": {"0 to 100": [7.6, 0.857, 23.9, 0.45, 0.1], "100 to 200": [12.8, 0.686, 31.1, 0.46, 0.6], "200 to 300": [14.3, 0.454, 21.5, 0.45, 3.3], "300 to 400": [12.5, 0.294, 10.9, 0.42, 5.4], "400 to 500": [9.5, 0.226, 5.5, 0.37, 6.7], "500 to 600": [6.0, 0.136, 1.7, 0.24, 3.0], "600 to 700": [6.8, 0.143, 1.7, 0.22, 3.9], "700 to 800": [6.1, 0.129, 1.1, 0.21, 4.9], "800 to 900": [5.0, 0.087, 0.5, 0.12, 10.5], "900 to 1000": [6.0, 0.104, 0.5, 0.12, 24.2], "1000 to 1100": [7.3, 0.209, 0.9, 0.18, 26.8], "1100 to 1200": [5.3, 0.246, 0.6, 0.15, 9.4], "1200 to 1300": [0.9, 0.071, 0.0, 0.03, 1.5]}}, "dielectric_response": {"method": "Perturbation theory in r²SCAN+rVV10 by our DFT code, on a shifted 2×2×2 mesh, with the ions' part from the harmonic modes at Γ. One soft mode can dominate that part in a cell, so these are medians over every cell.", "known_error": "These weren't themselves checked against measurements. In 356 oxide cells both constants were a median 2% above those of a method in VASP, whose static constant erred by about 25% against measured oxides. That one was 1.6 to 1.8 times too high for five of nine films with much La or Zr, and only 0.4 to 0.6 of the four highest measured constants, those of Nb₂O₅, SrTa₂O₆, LaLuO₃ and a bismuth borate.", "electronic_dielectric_constant": 2.31, "static_dielectric_constant": 4.41, "mean_born_charges_e": {"Ge": 3.21, "O": -1.62, "Si": 3.24}}, "run_times": ["r²SCAN+rVV10 relaxation, perturbation theory with a field and Allen–Feldman sums in our DFT code, 6 runs (99 to 102 atoms): 524 to 624 s each on 16 vCPUs (AMD EPYC)."]}